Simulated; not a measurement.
{"formula": "Zr3O", "space_group": "R32", "property": "Raman spectrum", "method": {"name": "harmonic modes at Γ, from force constants by perturbation theory in r²SCAN", "program": "The DFT code, with our own scripts for the modes and their symmetries", "known_error": "In our tests on 8 metals, half of 23 measured Raman lines were met within 2.1%, but three were 13 to 15% off."}, "notes": ["Only a few kinds of bond are examined in naming a mode's motion, so it may also stretch others.", "The lines' areas aren't calculated.", "The k-points can move a metal's low modes far: in our tests a denser mesh raised one by half in one metal, and made a large imaginary one real in another."], "caution": "Some of these results are doubtful; see the notes after them.", "structure": {"cell": {"a": 5.653, "c": 31.166}, "sites": [["Zr", "9d", 0.3401, 0, 0], ["Zr", "9e", 0.3425, 0, 0.5], ["Zr", "18f", 0.0011, 0.6593, 0.0836], ["O", "6c", 0, 0, 0.2085], ["O", "6c", 0, 0, 0.3748]], "relaxed_in": "r²SCAN", "starting_structure": "a calculated one from the Materials Project"}, "values": {"lines_allowed_by_symmetry": 22, "strongest_line_cm-1": null, "strongest_line_percent_of_area": null, "strongest_line_efficiency_1e-9_per_cm_per_sr": null, "total_efficiency_1e-9_per_cm_per_sr": null, "lines": [{"frequency_cm-1": 92, "symmetry": "E", "kinetic_energy_and_motion": "Zr 98%"}, {"frequency_cm-1": 97, "symmetry": "E", "kinetic_energy_and_motion": "Zr 98%"}, {"frequency_cm-1": 112, "symmetry": "E", "kinetic_energy_and_motion": "Zr 100%"}, {"frequency_cm-1": 134, "symmetry": "E", "kinetic_energy_and_motion": "Zr 100%"}, {"frequency_cm-1": 137, "symmetry": "E", "kinetic_energy_and_motion": "Zr 100%"}, {"frequency_cm-1": 157, "symmetry": "A1", "kinetic_energy_and_motion": "Zr 98%"}, {"frequency_cm-1": 168, "symmetry": "E", "kinetic_energy_and_motion": "Zr 98%"}, {"frequency_cm-1": 173, "symmetry": "E", "kinetic_energy_and_motion": "Zr 100%"}, {"frequency_cm-1": 182, "symmetry": "A1", "kinetic_energy_and_motion": "Zr 100%"}, {"frequency_cm-1": 187, "symmetry": "E", "kinetic_energy_and_motion": "Zr 99%"}, {"frequency_cm-1": 190, "symmetry": "E", "kinetic_energy_and_motion": "Zr 100%"}, {"frequency_cm-1": 194, "symmetry": "A1", "kinetic_energy_and_motion": "Zr 99%"}, {"frequency_cm-1": 211, "symmetry": "E", "kinetic_energy_and_motion": "Zr 96%"}, {"frequency_cm-1": 211, "symmetry": "A1", "kinetic_energy_and_motion": "Zr 100%"}, {"frequency_cm-1": 214, "symmetry": "E", "kinetic_energy_and_motion": "Zr 96%"}, {"frequency_cm-1": 244, "symmetry": "A1", "kinetic_energy_and_motion": "Zr 97%"}, {"frequency_cm-1": 404, "symmetry": "E", "kinetic_energy_and_motion": "O 92%; stretches Zr–O"}, {"frequency_cm-1": 414, "symmetry": "E", "kinetic_energy_and_motion": "O 96%; stretches Zr–O"}, {"frequency_cm-1": 426, "symmetry": "E", "kinetic_energy_and_motion": "O 93%; stretches Zr–O"}, {"frequency_cm-1": 426, "symmetry": "A1", "kinetic_energy_and_motion": "O 99%; stretches Zr–O"}, {"frequency_cm-1": 435, "symmetry": "A1", "kinetic_energy_and_motion": "O 95%; stretches Zr–O"}, {"frequency_cm-1": 436, "symmetry": "E", "kinetic_energy_and_motion": "O 96%; stretches Zr–O"}], "optical_modes_by_where_symmetry_allows_them": {"Raman": "7A1", "infrared": "8A2", "Raman and infrared": "15E"}}, "ground_state": {"method": "r²SCAN", "program": "dft", "energy_above_hull_meV_per_atom": 0, "magnetic_order": "none"}, "notes_on_the_results": {"notes": ["In r²SCAN the crystal has no gap, so any laser would be in resonance.", "A separate calculation of its harmonic spectrum, by frozen waves, found no imaginary mode at its own wavevectors."]}, "run_times": {"this_property": ["r²SCAN DFPT Γ-point phonons with their ground state (16 atoms, 392 k-points): 55 min on 16 vCPUs (Intel Xeon)."]}}